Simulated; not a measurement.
{"formula": "AuPO4", "space_group": "I-4", "property": "band gap", "method": {"name": "HSE06, without phonons or spin–orbit coupling, but for the values that name the coupling", "program": "dft", "known_error": "In our one test on a compound with trivalent Cu, Ag or Au, the mixed-valent AgO, HSE06's gap was a few tenths of an eV narrower than the measured one, though it often overstates other metals' gaps between d levels."}, "notes": ["If this gap lies between the filled and the empty d levels of Au, excitations within that shell can absorb light far below it.", "HSE06's band edges were sought on its k-mesh, at points where the ground state's bands lie at or near their edges, and where its own levels pointed to a narrower gap. So a place that symmetry doesn't fix is usually taken from those bands, and is only rough.", "The change that spin–orbit coupling makes to the gap is from HSE06 made self-consistent with it.", "Coordinates of k are in the reciprocal axes of the conventional cell."], "structure": {"cell": {"a": 5.915, "c": 4.277}, "sites": [["Au", "2a", 0, 0, 0], ["P", "2c", 0, 0.5, 0.25], ["O", "8g", 0.1073, 0.318, 0.0371]], "relaxed_in": "r²SCAN", "starting_structure": "a calculated one from the Open Quantum Materials Database"}, "values": {"band_gap_eV": 3.31, "gap_type": "indirect", "valence_top_at": "zone-boundary point k = (0.5, 0, 0.5)", "conduction_bottom_at": "Γ", "least_direct_gap_eV": 3.67, "least_direct_gap_at": "near k = (0.23, 0.05, 0)", "band_gap_with_spin_orbit_eV": 3.36, "least_direct_gap_with_spin_orbit_eV": 3.55}, "ground_state": {"method": "r²SCAN", "program": "dft", "energy_above_hull_meV_per_atom": 62, "band_gap_eV": 2.01, "band_gap_with_spin_orbit_eV": 2.03, "magnetic_order": "none"}, "notes_on_the_results": {"notes": ["In hindsight, the test on AgO probably shows no error of HSE06's.", "The remaining notes are on the crystal's structure and ground state.", "The crystal's relaxation began in space group P1 with 6 atoms in the primitive cell, and ended within 0.03 Å of the higher symmetry of space group I-4.", "The crystal lies 62 meV per atom above another structure of this formula, one from the Materials Project in space group C2/c."]}, "run_times": {"this_property": ["HSE06 single point with band energies, 2 runs (6 atoms): 8 s (45 k-points, bands at 3 k-points) and 17 s (144 k-points, bands at 2 k-points) on 16 vCPUs (AMD EPYC).", "HSE06+SOC single point with band energies (6 atoms, 45 k-points, bands at 3 k-points): 29 s on 16 vCPUs (AMD EPYC).", "Together these used 14 vCPU-minutes."]}}